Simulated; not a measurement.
{"property": "energy of a planar fault", "host": "Ge", "host_structure": "diamond-cubic", "fault": "coherent twin boundary on (1 1 1)", "condition": "10×10²⁰ free holes per cm³", "series": ["The coherent twin boundary on (1 1 1) in diamond-cubic Ge, by free carriers"], "definition": "The energy is the excess over the perfect crystal, for each unit of the fault's area. The carriers have a uniform background of opposite charge in place of dopants, in the neutral crystal's lattice. The smearing weakens their binding, and a deep level can draw only on the carriers of this short cell.", "method": "r²SCAN, with plane waves and PAW, in a periodic cell of 44 atoms with no vacuum, and two boundaries in its 72 Å. The stacking defines the structure, so none was searched for. The atoms and the cell relaxed along the normal, keeping the threefold symmetry. The plane waves faded out smoothly about a cutoff of 360 eV, with Gaussian smearing of 0.1 eV, and energies are taken to zero width. It was relaxed on 13×13×1 k-points, and its energy is on 25×25×2. The DFT code's search for lower electronic states ran on each final structure, and included magnetic ones. HSE06, PBEsol and LDA repeated it as single points on r²SCAN's structures, at 300, 300 and 300 eV. The structures were scaled by 1.000 for PBEsol and 0.991 for LDA, which brings the pure host to that functional's own volume. HSE06 took the coarser mesh, and its energies add r²SCAN's change from that to the finer one. There is no spin–orbit coupling, and no vibration or temperature. Neighbours are listed out to 3.00 Å, or to 1.22 times the nearest one's distance if that is more.", "known_errors": "Against measured intrinsic, I2 and single Shockley faults in 20 semiconductors, the median error was 10% (6 mJ/m²) in r²SCAN, 11% in HSE06, 18% in PBEsol and 29% in LDA. r²SCAN missed by a factor of 1.7 to 4.6 in ZnO, where it was low, and in GaN, InN, BeO, ZnS and ZnSe, where it was high. Other stackings' energies weren't checked. Cells half as long again moved 14 faults' energies by 1.2 mJ/m² (0.5%) on average, and at most by 9 (2.5%). The effect of strain or of carriers hasn't been checked against measurements.", "fault_energy_mJ_per_m2": {"r2SCAN": 33.8, "HSE06": 28.7, "PBEsol": 29.9, "LDA": 30.3}, "agreement": "The methods agree on the sign. They span 5.1, or 17% of their mean size.", "at_the_fault_r2SCAN": {"energy_for_each_cell_of_the_plane_meV": 29.5, "area_of_that_cell_ang2": 13.95, "on_the_coarser_mesh_mJ_per_m2": 35.2, "expansion_along_the_normal_ang": 0.027, "layers_by_cubic_or_hexagonal_stacking": "ccccchcccccccccchccccc", "nearest_inequivalent_atoms": [{"element": "Ge", "height_ang": -5.34, "stacking": "cubic", "neighbours_ang": "4 Ge at 2.458", "bader_charge_e": 0.02}, {"element": "Ge", "height_ang": -4.52, "stacking": "cubic", "neighbours_ang": "4 Ge at 2.457", "bader_charge_e": 0.02}, {"element": "Ge", "height_ang": -2.06, "stacking": "cubic", "neighbours_ang": "1 Ge at 2.454, 3 Ge at 2.460", "bader_charge_e": 0.02}, {"element": "Ge", "height_ang": -1.24, "stacking": "hexagonal", "neighbours_ang": "3 Ge at 2.460, 1 Ge at 2.476", "bader_charge_e": 0.02}]}, "perfect_crystal_r2SCAN": {"space_group": "Fd-3m (227)", "unstrained_cell_to_which_the_indices_refer": {"a_ang": 5.677, "b_ang": 5.677, "c_ang": 5.677, "alpha": 90.0, "beta": 90.0, "gamma": 90.0}, "bulk_modulus_at_fixed_shape_and_sites_GPa": 72, "unstrained_gap_eV": 0.36, "atoms": [{"element": "Ge", "neighbours_ang": "4 Ge at 2.458", "bader_charge_e": 0.02}]}, "structure_r2SCAN": {"space_group": "P6_3/mmc (194)", "cell_ang": [[4.014, 0.0, 0.0], [2.007, 3.476, 0.0], [0.0, 0.0, 72.157]], "atoms_ang": ["Ge 0.000 0.000 -0.027", "Ge 0.000 0.000 2.431", "Ge 4.014 2.317 3.251", "Ge 4.014 2.317 5.709", "Ge 2.007 1.159 6.529", "Ge 2.007 1.159 8.987", "Ge 0.000 0.000 9.807", "Ge 0.000 0.000 12.265", "Ge 4.014 2.317 13.084", "Ge 4.014 2.317 15.539", "Ge 2.007 1.159 16.365", "Ge 2.007 1.159 18.840", "Ge 4.014 2.317 19.667", "Ge 4.014 2.317 22.121", "Ge 0.000 0.000 22.941", "Ge 0.000 0.000 25.398", "Ge 2.007 1.159 26.219", "Ge 2.007 1.159 28.676", "Ge 4.014 2.317 29.496", "Ge 4.014 2.317 31.954", "Ge 0.000 0.000 32.774", "Ge 0.000 0.000 35.232", "Ge 2.007 1.159 36.052", "Ge 2.007 1.159 38.510", "Ge 4.014 2.317 39.330", "Ge 4.014 2.317 41.788", "Ge 0.000 0.000 42.608", "Ge 0.000 0.000 45.066", "Ge 2.007 1.159 45.886", "Ge 2.007 1.159 48.343", "Ge 4.014 2.317 49.163", "Ge 4.014 2.317 51.617", "Ge 0.000 0.000 52.444", "Ge 0.000 0.000 54.919", "Ge 4.014 2.317 55.745", "Ge 4.014 2.317 58.200", "Ge 2.007 1.159 59.020", "Ge 2.007 1.159 61.477", "Ge 0.000 0.000 62.297", "Ge 0.000 0.000 64.755", "Ge 4.014 2.317 65.575", "Ge 4.014 2.317 68.033", "Ge 2.007 1.159 68.853", "Ge 2.007 1.159 71.311"]}, "notes_on_the_results": {"doubts": ["In HSE06 the DFT code warned of excitonic_instability. That is a numerical caution on a cell with little or no gap, and not a finding."]}, "run_times": ["r²SCAN relaxation of the perfect crystal, in the DFT code (2 atoms): 8 s on 8 vCPUs (AMD EPYC).", "r²SCAN relaxation of a fault, with single points of it and of the perfect crystal, in the DFT code (44 atoms): 268 s on 16 vCPUs (AMD EPYC).", "HSE06 single points on r²SCAN's structures, in the DFT code (44 atoms): 44 s on one H200.", "PBEsol search for the perfect crystal's volume, in the DFT code (2 atoms): 3 s on 8 vCPUs (AMD EPYC).", "PBEsol single points on r²SCAN's structures, in the DFT code (44 atoms): 147 s on 16 vCPUs (AMD EPYC).", "LDA search for the perfect crystal's volume, in the DFT code (2 atoms): 4 s on 8 vCPUs (AMD EPYC).", "LDA single points on r²SCAN's structures, in the DFT code (44 atoms): 132 s on 16 vCPUs (AMD EPYC)."]}